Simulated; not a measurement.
{"material": "amorphous Y₀.₈Ti₀.₂O₁.₁₆N₀.₂₉ on GaN", "family": "amorphous insulators on GaN and silicon carbide", "design": {"channel": "GaN", "host": "Y", "guest": "Ti", "share": 0.2, "nitrogen": 0.2}, "what": "one periodic stack of amorphous Y₀.₈Ti₀.₂O₁.₁₆N₀.₂₉ and GaN(0001), with two interfaces", "formula": "Ga120Ti9Y35H18N135O57", "method": "Quenched from the melt with the learned potential PET-MAD, and partly relaxed in r²SCAN with the channel's inner planes held. The barriers use this stack's line-up, HSE06 edges for the channel, and dielectric-dependent PBE0 edges for the vibrating glass. The channel is two mirrored halves, whose backs are capped with hydrogen and face each other across a gap.", "check_against_measurements": {"summary": "Barriers for holes were compared with 18 photoemission values from three groups, mostly of simple oxides on GaN. A change of insulator within one group's values was 0.63 eV off, against 1.03 eV for predicting no change, but among the metal oxides alone it was hardly better than predicting no change. Barriers for electrons failed the same check (1.6 eV off, no better than no change), and oxynitrides, the interface's own dipole and the other properties are unchecked.", "properties": {"barrier for holes": {"bar": "missed, with an error in a change of 0.63 eV, where 0.5 was allowed and predicting no change gives 1.03", "least_change_taken_as_resolved": "0.65 eV"}}, "failed": {"barrier for electrons": "an error in a change of 1.63 eV, against a bar of 0.50 and 1.60 for predicting no change"}}, "known_limit": "Against 12 measured cases on GaN and SiC, ten of this method's conduction edges were within about 0.8 eV, as often high as low. MgO's was about 3 eV too low, and that of an oxide of Al and Ti 1.5 eV too high. So a change in the barrier for electrons between insulators was no better than predicting none.", "caveats": ["By our own rule, a cell is partly crystallised if its cations' strongest Bragg peak is over half a perfect crystal's. Glassy ones have 0.15 to 0.4 of it, and some lie between.", "The hybrid's gaps of these glasses can miss those of real films by about 2 eV either way. Silica's is 9.9 eV against a measured 8.9 (Afanas'ev and Stesmans, 2000), and MgO's barriers on GaN are 2.3 eV for holes and 0.1 for electrons, against a measured 1.2 and 2.8 (Supardan and colleagues, 2019)."], "quench_ps": 13.8, "partly_crystallised": false, "strongest_bragg_peak_of_the_cations": 0.349, "barriers_ev": {"electrons": 2.11, "holes": -0.874}, "r2scan_gap_at_one_k_point_ev": 0.642, "largest_force_left_ev_angstrom": 0.394, "structure_from_learned_potential": {"lattice_angstrom": [[9.567, 5.524, 0.0], [-9.567, 5.524, 0.0], [0.0, 0.0, 47.722]], "sites_fractional": [["Ga", 0.0012, 0.505, 0.5877], ["Ga", 0.17, 0.8359, 0.5805], ["Ga", 0.0142, 0.0013, 0.5903], ["Ga", 0.1545, 0.3222, 0.5896], ["Ga", 0.3395, 0.671, 0.5894], ["Ga", 0.3411, 0.1793, 0.5915], ["Ga", 0.5013, 0.5026, 0.5871], ["Ga", 0.6739, 0.8393, 0.5891], ["Ga", 0.4982, 0.0012, 0.5896], ["Ga", 0.6726, 0.3437, 0.5888], ["Ga", 0.838, 0.6693, 0.5881], ["Ga", 0.8353, 0.171, 0.5802], ["N", 0.1727, 0.6697, 0.5742], ["N", 0.3357, 0.0077, 0.5755], ["N", 0.1725, 0.1687, 0.5752], ["N", 0.3269, 0.4961, 0.5764], ["N", 0.505, 0.8381, 0.5753], ["N", 0.5044, 0.3371, 0.5745], ["N", 0.6697, 0.6717, 0.5741], ["N", 0.8445, 0.0061, 0.5756], ["N", 0.6654, 0.1687, 0.5753], ["N", 0.8373, 0.5043, 0.5735], ["N", 0.003, 0.8357, 0.5736], ["N", 0.0005, 0.3388, 0.5731], ["Ga", 0.1677, 0.6654, 0.5327], ["Ga", 0.3355, 0.0036, 0.5334], ["Ga", 0.1679, 0.167, 0.5343], ["Ga", 0.3323, 0.4991, 0.5344], ["Ga", 0.5007, 0.8337, 0.5341], ["Ga", 0.5002, 0.3337, 0.5338], ["Ga", 0.6669, 0.667, 0.5336], ["Ga", 0.8347, 0.9985, 0.5332], ["Ga", 0.6646, 0.1672, 0.5331], ["Ga", 0.8335, 0.5005, 0.5333], ["Ga", 0.9983, 0.8334, 0.5326], ["Ga", 0.0023, 0.3358, 0.5323], ["N", 0.0, 0.5, 0.5201], ["N", 0.1667, 0.8333, 0.5201], ["N", 0.0, 0.0, 0.5201], ["N", 0.1667, 0.3333, 0.5201], ["N", 0.3333, 0.6667, 0.5201], ["N", 0.3333, 0.1667, 0.5201], ["N", 0.5, 0.5, 0.5201], ["N", 0.6667, 0.8333, 0.5201], ["N", 0.5, 0.0, 0.5201], ["N", 0.6667, 0.3333, 0.5201], ["N", 0.8333, 0.6667, 0.5201], ["N", 0.8333, 0.1667, 0.5201], ["Ga", 0.0, 0.5, 0.4791], ["Ga", 0.1667, 0.8333, 0.4791], ["Ga", 0.0, 0.0, 0.4791], ["Ga", 0.1667, 0.3333, 0.4791], ["Ga", 0.3333, 0.6667, 0.4791], ["Ga", 0.3333, 0.1667, 0.4791], ["Ga", 0.5, 0.5, 0.4791], ["Ga", 0.6667, 0.8333, 0.4791], ["Ga", 0.5, 0.0, 0.4791], ["Ga", 0.6667, 0.3333, 0.4791], ["Ga", 0.8333, 0.6667, 0.4791], ["Ga", 0.8333, 0.1667, 0.4791], ["N", 0.1667, 0.6667, 0.4657], ["N", 0.3333, 1.0, 0.4657], ["N", 0.1667, 0.1667, 0.4657], ["N", 0.3333, 0.5, 0.4657], ["N", 0.5, 0.8333, 0.4657], ["N", 0.5, 0.3333, 0.4657], ["N", 0.6667, 0.6667, 0.4657], ["N", 0.8333, 1.0, 0.4657], ["N", 0.6667, 0.1667, 0.4657], ["N", 0.8333, 0.5, 0.4657], ["N", 0.0, 0.8333, 0.4657], ["N", 1.0, 0.3333, 0.4657], ["Ga", 0.1667, 0.6667, 0.4247], ["Ga", 0.3333, 1.0, 0.4247], ["Ga", 0.1667, 0.1667, 0.4247], ["Ga", 0.3333, 0.5, 0.4247], ["Ga", 0.5, 0.8333, 0.4247], ["Ga", 0.5, 0.3333, 0.4247], ["Ga", 0.6667, 0.6667, 0.4247], ["Ga", 0.8333, 1.0, 0.4247], ["Ga", 0.6667, 0.1667, 0.4247], ["Ga", 0.8333, 0.5, 0.4247], ["Ga", 0.0, 0.8333, 0.4247], ["Ga", 1.0, 0.3333, 0.4247], ["N", 0.0, 0.5, 0.4113], ["N", 0.1667, 0.8333, 0.4113], ["N", 0.0, 0.0, 0.4113], ["N", 0.1667, 0.3333, 0.4113], ["N", 0.3333, 0.6667, 0.4113], ["N", 0.3333, 0.1667, 0.4113], ["N", 0.5, 0.5, 0.4113], ["N", 0.6667, 0.8333, 0.4113], ["N", 0.5, 0.0, 0.4113], ["N", 0.6667, 0.3333, 0.4113], ["N", 0.8333, 0.6667, 0.4113], ["N", 0.8333, 0.1667, 0.4113], ["Ga", 0.0, 0.5, 0.3702], ["Ga", 0.1667, 0.8333, 0.3702], ["Ga", 0.0, 0.0, 0.3702], ["Ga", 0.1667, 0.3333, 0.3702], ["Ga", 0.3333, 0.6667, 0.3702], ["Ga", 0.3333, 0.1667, 0.3702], ["Ga", 0.5, 0.5, 0.3702], ["Ga", 0.6667, 0.8333, 0.3702], ["Ga", 0.5, 0.0, 0.3702], ["Ga", 0.6667, 0.3333, 0.3702], ["Ga", 0.8333, 0.6667, 0.3702], ["Ga", 0.8333, 0.1667, 0.3702], ["N", 0.1667, 0.6667, 0.3568], ["N", 0.3333, 1.0, 0.3568], ["N", 0.1667, 0.1667, 0.3568], ["N", 0.3333, 0.5, 0.3568], ["N", 0.5, 0.8333, 0.3568], ["N", 0.5, 0.3333, 0.3568], ["N", 0.6667, 0.6667, 0.3568], ["N", 0.8333, 1.0, 0.3568], ["N", 0.6667, 0.1667, 0.3568], ["N", 0.8333, 0.5, 0.3568], ["N", 0.0, 0.8333, 0.3568], ["N", 1.0, 0.3333, 0.3568], ["H", 0.3333, 1.0, 0.3355], ["H", 0.1667, 0.1667, 0.3355], ["H", 0.3333, 0.5, 0.3355], ["H", 0.5, 0.8333, 0.3355], ["H", 0.6667, 0.6667, 0.3355], ["H", 0.6667, 0.1667, 0.3355], ["H", 0.8333, 0.5, 0.3355], ["H", 0.0, 0.8333, 0.3355], ["H", 1.0, 0.3333, 0.3355], ["Ga", 0.9972, 0.4926, 0.9982], ["Ga", 0.165, 0.8345, 0.0067], ["Ga", 0.0007, 0.0094, 0.9948], ["Ga", 0.17, 0.3336, 0.9979], ["Ga", 0.3338, 0.6686, 0.0002], ["Ga", 0.3285, 0.1649, 0.0002], ["Ga", 0.5004, 0.4992, 0.0067], ["Ga", 0.6635, 0.8339, 1.0], ["Ga", 0.4988, 0.0019, 0.9989], ["Ga", 0.6694, 0.3449, 0.9997], ["Ga", 0.8374, 0.6702, 0.9962], ["Ga", 0.8311, 0.1654, 0.0095], ["N", 0.1632, 0.6635, 0.0125], ["N", 0.3335, 0.0006, 0.0142], ["N", 0.1645, 0.1679, 0.0133], ["N", 0.3333, 0.5018, 0.0134], ["N", 0.499, 0.8352, 0.0139], ["N", 0.4969, 0.331, 0.0146], ["N", 0.6697, 0.6681, 0.0122], ["N", 0.8303, 0.9964, 0.014], ["N", 0.6651, 0.1726, 0.0132], ["N", 0.8393, 0.5071, 0.0129], ["N", 0.999, 0.8399, 0.0119], ["N", 0.0033, 0.3321, 0.014], ["Ga", 0.166, 0.6649, 0.0548], ["Ga", 0.3347, 0.0015, 0.0553], ["Ga", 0.1656, 0.1664, 0.0538], ["Ga", 0.3318, 0.4997, 0.055], ["Ga", 0.5002, 0.8339, 0.0544], ["Ga", 0.4994, 0.3315, 0.0555], ["Ga", 0.669, 0.6682, 0.0546], ["Ga", 0.8338, 0.9973, 0.0553], ["Ga", 0.6641, 0.1673, 0.0552], ["Ga", 0.8347, 0.5017, 0.0537], ["Ga", 0.9979, 0.8346, 0.054], ["Ga", 0.003, 0.3355, 0.0554], ["N", 0.0, 0.5, 0.0678], ["N", 0.1667, 0.8333, 0.0678], ["N", 0.0, 0.0, 0.0678], ["N", 0.1667, 0.3333, 0.0678], ["N", 0.3333, 0.6667, 0.0678], ["N", 0.3333, 0.1667, 0.0678], ["N", 0.5, 0.5, 0.0678], ["N", 0.6667, 0.8333, 0.0678], ["N", 0.5, 0.0, 0.0678], ["N", 0.6667, 0.3333, 0.0678], ["N", 0.8333, 0.6667, 0.0678], ["N", 0.8333, 0.1667, 0.0678], ["Ga", 0.0, 0.5, 0.1088], ["Ga", 0.1667, 0.8333, 0.1088], ["Ga", 0.0, 0.0, 0.1088], ["Ga", 0.1667, 0.3333, 0.1088], ["Ga", 0.3333, 0.6667, 0.1088], ["Ga", 0.3333, 0.1667, 0.1088], ["Ga", 0.5, 0.5, 0.1088], ["Ga", 0.6667, 0.8333, 0.1088], ["Ga", 0.5, 0.0, 0.1088], ["Ga", 0.6667, 0.3333, 0.1088], ["Ga", 0.8333, 0.6667, 0.1088], ["Ga", 0.8333, 0.1667, 0.1088], ["N", 0.1667, 0.6667, 0.1223], ["N", 0.3333, 1.0, 0.1223], ["N", 0.1667, 0.1667, 0.1223], ["N", 0.3333, 0.5, 0.1223], ["N", 0.5, 0.8333, 0.1223], ["N", 0.5, 0.3333, 0.1223], ["N", 0.6667, 0.6667, 0.1223], ["N", 0.8333, 1.0, 0.1223], ["N", 0.6667, 0.1667, 0.1223], ["N", 0.8333, 0.5, 0.1223], ["N", 0.0, 0.8333, 0.1223], ["N", 1.0, 0.3333, 0.1223], ["Ga", 0.1667, 0.6667, 0.1633], ["Ga", 0.3333, 1.0, 0.1633], ["Ga", 0.1667, 0.1667, 0.1633], ["Ga", 0.3333, 0.5, 0.1633], ["Ga", 0.5, 0.8333, 0.1633], ["Ga", 0.5, 0.3333, 0.1633], ["Ga", 0.6667, 0.6667, 0.1633], ["Ga", 0.8333, 1.0, 0.1633], ["Ga", 0.6667, 0.1667, 0.1633], ["Ga", 0.8333, 0.5, 0.1633], ["Ga", 0.0, 0.8333, 0.1633], ["Ga", 1.0, 0.3333, 0.1633], ["N", 0.0, 0.5, 0.1767], ["N", 0.1667, 0.8333, 0.1767], ["N", 0.0, 0.0, 0.1767], ["N", 0.1667, 0.3333, 0.1767], ["N", 0.3333, 0.6667, 0.1767], ["N", 0.3333, 0.1667, 0.1767], ["N", 0.5, 0.5, 0.1767], ["N", 0.6667, 0.8333, 0.1767], ["N", 0.5, 0.0, 0.1767], ["N", 0.6667, 0.3333, 0.1767], ["N", 0.8333, 0.6667, 0.1767], ["N", 0.8333, 0.1667, 0.1767], ["Ga", 0.0, 0.5, 0.2177], ["Ga", 0.1667, 0.8333, 0.2177], ["Ga", 0.0, 0.0, 0.2177], ["Ga", 0.1667, 0.3333, 0.2177], ["Ga", 0.3333, 0.6667, 0.2177], ["Ga", 0.3333, 0.1667, 0.2177], ["Ga", 0.5, 0.5, 0.2177], ["Ga", 0.6667, 0.8333, 0.2177], ["Ga", 0.5, 0.0, 0.2177], ["Ga", 0.6667, 0.3333, 0.2177], ["Ga", 0.8333, 0.6667, 0.2177], ["Ga", 0.8333, 0.1667, 0.2177], ["N", 0.1667, 0.6667, 0.2311], ["N", 0.3333, 1.0, 0.2311], ["N", 0.1667, 0.1667, 0.2311], ["N", 0.3333, 0.5, 0.2311], ["N", 0.5, 0.8333, 0.2311], ["N", 0.5, 0.3333, 0.2311], ["N", 0.6667, 0.6667, 0.2311], ["N", 0.8333, 1.0, 0.2311], ["N", 0.6667, 0.1667, 0.2311], ["N", 0.8333, 0.5, 0.2311], ["N", 0.0, 0.8333, 0.2311], ["N", 1.0, 0.3333, 0.2311], ["H", 0.3333, 1.0, 0.2525], ["H", 0.1667, 0.1667, 0.2525], ["H", 0.3333, 0.5, 0.2525], ["H", 0.5, 0.8333, 0.2525], ["H", 0.6667, 0.6667, 0.2525], ["H", 0.6667, 0.1667, 0.2525], ["H", 0.8333, 0.5, 0.2525], ["H", 0.0, 0.8333, 0.2525], ["H", 1.0, 0.3333, 0.2525], ["O", 0.1898, 0.0165, 0.8027], ["Y", 0.8934, 0.052, 0.648], ["Y", 0.1672, 0.5598, 0.7787], ["Y", 0.5169, 0.7026, 0.8789], ["Y", 0.7255, 0.0534, 0.7069], ["O", 0.0838, 0.281, 0.6261], ["O", 0.3644, 0.209, 0.6296], ["O", 0.2341, 0.9128, 0.6899], ["Y", 0.158, 0.3774, 0.711], ["O", 0.6598, 0.3445, 0.8439], ["O", 0.0192, 0.517, 0.6255], ["Y", 0.4639, 0.7774, 0.7398], ["O", 0.0156, 0.7796, 0.8589], ["O", 0.2773, 0.4403, 0.8099], ["Y", 0.144, 0.8708, 0.7677], ["Ti", 0.0967, 0.6849, 0.8366], ["Y", 0.7878, 0.6264, 0.8617], ["N", 0.7034, 0.6794, 0.7433], ["O", 0.5215, 0.5233, 0.6255], ["Y", 0.1894, 0.5185, 0.9274], ["O", 0.4088, 0.7228, 0.7849], ["O", 0.3404, 0.6785, 0.9616], ["O", 0.3243, 0.1571, 0.9624], ["O", 0.7055, 0.714, 0.8964], ["N", 0.5108, 0.3822, 0.7942], ["Y", 0.4639, 0.3982, 0.6649], ["O", 0.1384, 0.1524, 0.6923], ["O", 0.8639, 0.9499, 0.8581], ["O", 0.3103, 0.5313, 0.8887], ["O", 0.571, 0.118, 0.7268], ["N", 0.8262, 0.1841, 0.8546], ["Y", 0.7612, 0.9795, 0.8222], ["O", 0.74, 0.3582, 0.684], ["Y", 0.7424, 0.5575, 0.7801], ["O", 0.0969, 0.6466, 0.9176], ["N", 0.746, 0.7733, 0.7988], ["O", 0.0958, 0.1864, 0.8662], ["O", 0.4817, 0.1121, 0.8923], ["Y", 0.2397, 0.8372, 0.895], ["O", 0.975, 0.0982, 0.8044], ["Y", 0.864, 0.5157, 0.934], ["O", 0.6465, 0.8307, 0.9609], ["Y", 0.5219, 0.8556, 0.6511], ["Ti", 0.3567, 0.1702, 0.8818], ["Ti", 0.796, 0.8449, 0.7624], ["N", 0.8465, 0.6784, 0.627], ["N", 0.3211, 0.8677, 0.7409], ["O", 0.6591, 0.3851, 0.9634], ["Y", 0.1554, 0.7009, 0.7101], ["O", 0.519, 0.8561, 0.6965], ["N", 0.9823, 0.0409, 0.9572], ["Y", 0.1867, 0.1875, 0.9333], ["Y", 0.7077, 0.2571, 0.8813], ["O", 0.4786, 0.9993, 0.6278], ["O", 0.6639, 0.6058, 0.6739], ["Y", 0.179, 0.4864, 0.6468], ["N", 0.1515, 0.2478, 0.7496], ["N", 0.3398, 0.2183, 0.8446], ["O", 0.8086, 0.0289, 0.9111], ["O", 0.2605, 0.5778, 0.7345], ["Y", 0.5447, 0.1894, 0.7699], ["Y", 0.5189, 0.2005, 0.9386], ["Ti", 0.3765, 0.0279, 0.7182], ["Y", 0.8318, 0.7603, 0.7046], ["N", 0.4964, 0.0001, 0.9599], ["N", 0.273, 0.7919, 0.8538], ["O", 0.7232, 0.964, 0.7515], ["O", 0.8388, 0.9474, 0.687], ["O", 0.0446, 0.9996, 0.6284], ["N", 0.0615, 0.503, 0.8389], ["Y", 0.9363, 0.1745, 0.7647], ["Y", 0.0804, 0.0021, 0.8427], ["O", 0.5964, 0.075, 0.8017], ["O", 0.0303, 0.6251, 0.7492], ["O", 0.6931, 0.3581, 0.6267], ["O", 0.9144, 0.2561, 0.7217], ["O", 0.1797, 0.7464, 0.8004], ["Y", 0.1851, 0.4058, 0.8529], ["Y", 0.4088, 0.8744, 0.8164], ["O", 0.9826, 0.4424, 0.9612], ["O", 0.0784, 0.4994, 0.6854], ["O", 0.7913, 0.4834, 0.8916], ["O", 0.4244, 0.1881, 0.6827], ["Ti", 0.4899, 0.8426, 0.9462], ["N", 0.3075, 0.1049, 0.7456], ["Y", 0.8955, 0.2028, 0.9419], ["O", 0.3964, 0.287, 0.9111], ["Ti", 0.9111, 0.116, 0.8778], ["O", 0.7182, 0.0888, 0.6614], ["O", 0.9697, 0.3638, 0.7825], ["O", 0.9392, 0.6448, 0.6958], ["Ti", 0.5121, 0.3643, 0.8331], ["O", 0.0407, 0.2947, 0.91], ["Y", 0.8576, 0.3665, 0.8196], ["Y", 0.2159, 0.058, 0.6609], ["O", 0.1926, 0.022, 0.8945], ["O", 0.4418, 0.8141, 0.91], ["Y", 0.5086, 0.6248, 0.8071], ["O", 0.5523, 0.5428, 0.8477], ["N", 0.7003, 0.8531, 0.6286], ["O", 0.8536, 0.691, 0.958], ["O", 0.7335, 0.375, 0.7611], ["Ti", 0.6916, 0.6787, 0.6381], ["Y", 0.8723, 0.5251, 0.6548], ["Y", 0.8145, 0.8465, 0.9326], ["O", 0.3444, 0.679, 0.6281], ["Ti", 0.1427, 0.0996, 0.7297], ["O", 0.7466, 0.2635, 0.9263], ["Y", 0.8572, 0.4233, 0.7224], ["Y", 0.2563, 0.2381, 0.7907], ["N", 0.987, 0.929, 0.7444], ["Y", 0.5917, 0.1919, 0.6559], ["O", 0.5444, 0.8008, 0.8371], ["O", 0.1857, 0.3532, 0.9599], ["O", 0.8681, 0.5763, 0.8176], ["O", 0.311, 0.446, 0.6768]]}, "structure_after_r2scan": {"lattice_angstrom": [[9.567, 5.524, 0.0], [-9.567, 5.524, 0.0], [0.0, 0.0, 47.722]], "sites_fractional": [["Ga", 1.0, 0.5025, 0.5883], ["Ga", 0.1682, 0.834, 0.5812], ["Ga", 0.0123, 0.9986, 0.591], ["Ga", 0.1527, 0.3181, 0.5893], ["Ga", 0.3382, 0.668, 0.59], ["Ga", 0.337, 0.1756, 0.5906], ["Ga", 0.5016, 0.5019, 0.5872], ["Ga", 0.6729, 0.8357, 0.5905], ["Ga", 0.5005, 0.0005, 0.5913], ["Ga", 0.6704, 0.338, 0.5912], ["Ga", 0.8345, 0.6657, 0.588], ["Ga", 0.8386, 0.1698, 0.5824], ["N", 0.1715, 0.6681, 0.5746], ["N", 0.3364, 0.0048, 0.5759], ["N", 0.1689, 0.1646, 0.5745], ["N", 0.3263, 0.4937, 0.5764], ["N", 0.5039, 0.8361, 0.576], ["N", 0.5049, 0.3352, 0.5751], ["N", 0.6681, 0.6698, 0.5737], ["N", 0.843, 0.0029, 0.5759], ["N", 0.6674, 0.167, 0.5762], ["N", 0.8339, 0.4986, 0.5742], ["N", 0.0012, 0.8327, 0.5736], ["N", 0.0005, 0.3378, 0.573], ["Ga", 0.1675, 0.6651, 0.5333], ["Ga", 0.3358, 0.0032, 0.5339], ["Ga", 0.167, 0.1664, 0.5342], ["Ga", 0.3319, 0.4987, 0.5348], ["Ga", 0.5009, 0.8338, 0.5349], ["Ga", 0.5011, 0.3338, 0.5344], ["Ga", 0.6667, 0.6672, 0.5338], ["Ga", 0.8346, 0.9985, 0.5341], ["Ga", 0.6653, 0.1673, 0.5341], ["Ga", 0.8327, 0.4993, 0.534], ["Ga", 0.9982, 0.8333, 0.5329], ["Ga", 0.0015, 0.3352, 0.5327], ["N", 0.0, 0.5, 0.5201], ["N", 0.1667, 0.8333, 0.5201], ["N", 0.0, 0.0, 0.5201], ["N", 0.1667, 0.3333, 0.5201], ["N", 0.3333, 0.6667, 0.5201], ["N", 0.3333, 0.1667, 0.5201], ["N", 0.5, 0.5, 0.5201], ["N", 0.6667, 0.8333, 0.5201], ["N", 0.5, 0.0, 0.5201], ["N", 0.6667, 0.3333, 0.5201], ["N", 0.8333, 0.6667, 0.5201], ["N", 0.8333, 0.1667, 0.5201], ["Ga", 0.0, 0.5, 0.4791], ["Ga", 0.1667, 0.8333, 0.4791], ["Ga", 0.0, 0.0, 0.4791], ["Ga", 0.1667, 0.3333, 0.4791], ["Ga", 0.3333, 0.6667, 0.4791], ["Ga", 0.3333, 0.1667, 0.4791], ["Ga", 0.5, 0.5, 0.4791], ["Ga", 0.6667, 0.8333, 0.4791], ["Ga", 0.5, 0.0, 0.4791], ["Ga", 0.6667, 0.3333, 0.4791], ["Ga", 0.8333, 0.6667, 0.4791], ["Ga", 0.8333, 0.1667, 0.4791], ["N", 0.1667, 0.6667, 0.4657], ["N", 0.3333, 1.0, 0.4657], ["N", 0.1667, 0.1667, 0.4657], ["N", 0.3333, 0.5, 0.4657], ["N", 0.5, 0.8333, 0.4657], ["N", 0.5, 0.3333, 0.4657], ["N", 0.6667, 0.6667, 0.4657], ["N", 0.8333, 1.0, 0.4657], ["N", 0.6667, 0.1667, 0.4657], ["N", 0.8333, 0.5, 0.4657], ["N", 0.0, 0.8333, 0.4657], ["N", 1.0, 0.3333, 0.4657], ["Ga", 0.1667, 0.6667, 0.4247], ["Ga", 0.3333, 1.0, 0.4247], ["Ga", 0.1667, 0.1667, 0.4247], ["Ga", 0.3333, 0.5, 0.4247], ["Ga", 0.5, 0.8333, 0.4247], ["Ga", 0.5, 0.3333, 0.4247], ["Ga", 0.6667, 0.6667, 0.4247], ["Ga", 0.8333, 1.0, 0.4247], ["Ga", 0.6667, 0.1667, 0.4247], ["Ga", 0.8333, 0.5, 0.4247], ["Ga", 0.0, 0.8333, 0.4247], ["Ga", 1.0, 0.3333, 0.4247], ["N", 0.0, 0.5, 0.4113], ["N", 0.1667, 0.8333, 0.4113], ["N", 0.0, 0.0, 0.4113], ["N", 0.1667, 0.3333, 0.4113], ["N", 0.3333, 0.6667, 0.4113], ["N", 0.3333, 0.1667, 0.4113], ["N", 0.5, 0.5, 0.4113], ["N", 0.6667, 0.8333, 0.4113], ["N", 0.5, 0.0, 0.4113], ["N", 0.6667, 0.3333, 0.4113], ["N", 0.8333, 0.6667, 0.4113], ["N", 0.8333, 0.1667, 0.4113], ["Ga", 0.0, 0.5, 0.3702], ["Ga", 0.1667, 0.8333, 0.3702], ["Ga", 0.0, 0.0, 0.3702], ["Ga", 0.1667, 0.3333, 0.3702], ["Ga", 0.3333, 0.6667, 0.3702], ["Ga", 0.3333, 0.1667, 0.3702], ["Ga", 0.5, 0.5, 0.3702], ["Ga", 0.6667, 0.8333, 0.3702], ["Ga", 0.5, 0.0, 0.3702], ["Ga", 0.6667, 0.3333, 0.3702], ["Ga", 0.8333, 0.6667, 0.3702], ["Ga", 0.8333, 0.1667, 0.3702], ["N", 0.1667, 0.6667, 0.3568], ["N", 0.3333, 1.0, 0.3568], ["N", 0.1667, 0.1667, 0.3568], ["N", 0.3333, 0.5, 0.3568], ["N", 0.5, 0.8333, 0.3568], ["N", 0.5, 0.3333, 0.3568], ["N", 0.6667, 0.6667, 0.3568], ["N", 0.8333, 1.0, 0.3568], ["N", 0.6667, 0.1667, 0.3568], ["N", 0.8333, 0.5, 0.3568], ["N", 0.0, 0.8333, 0.3568], ["N", 1.0, 0.3333, 0.3568], ["H", 0.3333, 1.0, 0.3355], ["H", 0.1667, 0.1667, 0.3355], ["H", 0.3333, 0.5, 0.3355], ["H", 0.5, 0.8333, 0.3355], ["H", 0.6667, 0.6667, 0.3355], ["H", 0.6667, 0.1667, 0.3355], ["H", 0.8333, 0.5, 0.3355], ["H", 0.0, 0.8333, 0.3355], ["H", 1.0, 0.3333, 0.3355], ["Ga", 0.9928, 0.4865, 0.9973], ["Ga", 0.1645, 0.8323, 0.0055], ["Ga", 0.9969, 0.0069, 0.9944], ["Ga", 0.1724, 0.333, 0.9978], ["Ga", 0.3313, 0.6659, 0.0003], ["Ga", 0.3256, 0.1606, 0.9988], ["Ga", 0.4983, 0.4964, 0.0052], ["Ga", 0.6606, 0.83, 0.9993], ["Ga", 0.4988, 0.9988, 0.9974], ["Ga", 0.6657, 0.34, 0.9982], ["Ga", 0.8364, 0.6662, 0.9955], ["Ga", 0.8337, 0.1647, 0.008], ["N", 0.1595, 0.6601, 0.0124], ["N", 0.3337, 0.9979, 0.0137], ["N", 0.1632, 0.1648, 0.0131], ["N", 0.3342, 0.5021, 0.014], ["N", 0.4975, 0.8328, 0.0137], ["N", 0.4943, 0.3281, 0.0139], ["N", 0.6685, 0.6652, 0.012], ["N", 0.8266, 0.9931, 0.014], ["N", 0.6658, 0.1701, 0.0126], ["N", 0.8354, 0.5022, 0.0124], ["N", 0.998, 0.8367, 0.0115], ["N", 0.0052, 0.3306, 0.0141], ["Ga", 0.1652, 0.6645, 0.0543], ["Ga", 0.3348, 0.0012, 0.0546], ["Ga", 0.1656, 0.1662, 0.0533], ["Ga", 0.3323, 0.4999, 0.0548], ["Ga", 0.5001, 0.8339, 0.054], ["Ga", 0.4989, 0.3313, 0.0547], ["Ga", 0.6686, 0.6676, 0.054], ["Ga", 0.8331, 0.9971, 0.0548], ["Ga", 0.6645, 0.1672, 0.0544], ["Ga", 0.834, 0.5011, 0.0532], ["Ga", 0.9978, 0.8343, 0.0534], ["Ga", 0.0031, 0.3352, 0.0549], ["N", 0.0, 0.5, 0.0678], ["N", 0.1667, 0.8333, 0.0678], ["N", 0.0, 0.0, 0.0678], ["N", 0.1667, 0.3333, 0.0678], ["N", 0.3333, 0.6667, 0.0678], ["N", 0.3333, 0.1667, 0.0678], ["N", 0.5, 0.5, 0.0678], ["N", 0.6667, 0.8333, 0.0678], ["N", 0.5, 0.0, 0.0678], ["N", 0.6667, 0.3333, 0.0678], ["N", 0.8333, 0.6667, 0.0678], ["N", 0.8333, 0.1667, 0.0678], ["Ga", 0.0, 0.5, 0.1088], ["Ga", 0.1667, 0.8333, 0.1088], ["Ga", 0.0, 0.0, 0.1088], ["Ga", 0.1667, 0.3333, 0.1088], ["Ga", 0.3333, 0.6667, 0.1088], ["Ga", 0.3333, 0.1667, 0.1088], ["Ga", 0.5, 0.5, 0.1088], ["Ga", 0.6667, 0.8333, 0.1088], ["Ga", 0.5, 0.0, 0.1088], ["Ga", 0.6667, 0.3333, 0.1088], ["Ga", 0.8333, 0.6667, 0.1088], ["Ga", 0.8333, 0.1667, 0.1088], ["N", 0.1667, 0.6667, 0.1223], ["N", 0.3333, 1.0, 0.1223], ["N", 0.1667, 0.1667, 0.1223], ["N", 0.3333, 0.5, 0.1223], ["N", 0.5, 0.8333, 0.1223], ["N", 0.5, 0.3333, 0.1223], ["N", 0.6667, 0.6667, 0.1223], ["N", 0.8333, 1.0, 0.1223], ["N", 0.6667, 0.1667, 0.1223], ["N", 0.8333, 0.5, 0.1223], ["N", 0.0, 0.8333, 0.1223], ["N", 1.0, 0.3333, 0.1223], ["Ga", 0.1667, 0.6667, 0.1633], ["Ga", 0.3333, 1.0, 0.1633], ["Ga", 0.1667, 0.1667, 0.1633], ["Ga", 0.3333, 0.5, 0.1633], ["Ga", 0.5, 0.8333, 0.1633], ["Ga", 0.5, 0.3333, 0.1633], ["Ga", 0.6667, 0.6667, 0.1633], ["Ga", 0.8333, 1.0, 0.1633], ["Ga", 0.6667, 0.1667, 0.1633], ["Ga", 0.8333, 0.5, 0.1633], ["Ga", 0.0, 0.8333, 0.1633], ["Ga", 1.0, 0.3333, 0.1633], ["N", 0.0, 0.5, 0.1767], ["N", 0.1667, 0.8333, 0.1767], ["N", 0.0, 0.0, 0.1767], ["N", 0.1667, 0.3333, 0.1767], ["N", 0.3333, 0.6667, 0.1767], ["N", 0.3333, 0.1667, 0.1767], ["N", 0.5, 0.5, 0.1767], ["N", 0.6667, 0.8333, 0.1767], ["N", 0.5, 0.0, 0.1767], ["N", 0.6667, 0.3333, 0.1767], ["N", 0.8333, 0.6667, 0.1767], ["N", 0.8333, 0.1667, 0.1767], ["Ga", 0.0, 0.5, 0.2177], ["Ga", 0.1667, 0.8333, 0.2177], ["Ga", 0.0, 0.0, 0.2177], ["Ga", 0.1667, 0.3333, 0.2177], ["Ga", 0.3333, 0.6667, 0.2177], ["Ga", 0.3333, 0.1667, 0.2177], ["Ga", 0.5, 0.5, 0.2177], ["Ga", 0.6667, 0.8333, 0.2177], ["Ga", 0.5, 0.0, 0.2177], ["Ga", 0.6667, 0.3333, 0.2177], ["Ga", 0.8333, 0.6667, 0.2177], ["Ga", 0.8333, 0.1667, 0.2177], ["N", 0.1667, 0.6667, 0.2311], ["N", 0.3333, 1.0, 0.2311], ["N", 0.1667, 0.1667, 0.2311], ["N", 0.3333, 0.5, 0.2311], ["N", 0.5, 0.8333, 0.2311], ["N", 0.5, 0.3333, 0.2311], ["N", 0.6667, 0.6667, 0.2311], ["N", 0.8333, 1.0, 0.2311], ["N", 0.6667, 0.1667, 0.2311], ["N", 0.8333, 0.5, 0.2311], ["N", 0.0, 0.8333, 0.2311], ["N", 1.0, 0.3333, 0.2311], ["H", 0.3333, 1.0, 0.2525], ["H", 0.1667, 0.1667, 0.2525], ["H", 0.3333, 0.5, 0.2525], ["H", 0.5, 0.8333, 0.2525], ["H", 0.6667, 0.6667, 0.2525], ["H", 0.6667, 0.1667, 0.2525], ["H", 0.8333, 0.5, 0.2525], ["H", 0.0, 0.8333, 0.2525], ["H", 1.0, 0.3333, 0.2525], ["O", 0.2138, 0.9782, 0.8029], ["Y", 0.8966, 0.0233, 0.6532], ["Y", 0.1715, 0.5019, 0.7837], ["Y", 0.4947, 0.6701, 0.877], ["Y", 0.7161, 0.9953, 0.712], ["O", 0.0715, 0.2683, 0.6247], ["O", 0.3411, 0.1991, 0.6281], ["O", 0.2742, 0.8839, 0.6868], ["Y", 0.1497, 0.333, 0.7095], ["O", 0.643, 0.2863, 0.8381], ["O", 0.0149, 0.5086, 0.626], ["Y", 0.4374, 0.6986, 0.7385], ["O", 0.0206, 0.748, 0.857], ["O", 0.2749, 0.4081, 0.8088], ["Y", 0.1363, 0.8292, 0.7672], ["Ti", 0.08, 0.6303, 0.8332], ["Y", 0.789, 0.6323, 0.8587], ["N", 0.6731, 0.651, 0.7453], ["O", 0.522, 0.5234, 0.6253], ["Y", 0.1869, 0.505, 0.927], ["O", 0.406, 0.6808, 0.7839], ["O", 0.3285, 0.6747, 0.962], ["O", 0.314, 0.1411, 0.9615], ["O", 0.6899, 0.6976, 0.8965], ["N", 0.5071, 0.3573, 0.7938], ["Y", 0.456, 0.372, 0.6609], ["O", 0.1231, 0.0979, 0.69], ["O", 0.8545, 0.9035, 0.8544], ["O", 0.2926, 0.4938, 0.8872], ["O", 0.5761, 0.0814, 0.7285], ["N", 0.817, 0.1428, 0.8513], ["Y", 0.7416, 0.9426, 0.8186], ["O", 0.7609, 0.357, 0.6895], ["Y", 0.7456, 0.5276, 0.7789], ["O", 0.0764, 0.6152, 0.9163], ["N", 0.7556, 0.7398, 0.801], ["O", 0.0786, 0.146, 0.8714], ["O", 0.4886, 0.1136, 0.89], ["Y", 0.2038, 0.7907, 0.8889], ["O", 0.0206, 0.0915, 0.8066], ["Y", 0.8506, 0.4967, 0.931], ["O", 0.6325, 0.8107, 0.9605], ["Y", 0.514, 0.8442, 0.6531], ["Ti", 0.3465, 0.1478, 0.8801], ["Ti", 0.7911, 0.8105, 0.7644], ["N", 0.8341, 0.6625, 0.6264], ["N", 0.3069, 0.8103, 0.7416], ["O", 0.6484, 0.3708, 0.9619], ["Y", 0.1362, 0.664, 0.7086], ["O", 0.5086, 0.8145, 0.699], ["N", 0.9667, 0.0365, 0.9575], ["Y", 0.1762, 0.1908, 0.9329], ["Y", 0.7112, 0.2448, 0.8774], ["O", 0.4896, 0.0018, 0.6296], ["O", 0.6657, 0.571, 0.6742], ["Y", 0.1722, 0.4695, 0.647], ["N", 0.1649, 0.2114, 0.7478], ["N", 0.3271, 0.2012, 0.8432], ["O", 0.793, 0.0041, 0.9094], ["O", 0.2325, 0.5201, 0.736], ["Y", 0.531, 0.1426, 0.7712], ["Y", 0.5074, 0.1885, 0.9359], ["Ti", 0.3793, 0.9674, 0.7195], ["Y", 0.8237, 0.7155, 0.7071], ["N", 0.5011, 0.995, 0.9583], ["N", 0.2586, 0.7295, 0.851], ["O", 0.7398, 0.9487, 0.761], ["O", 0.8159, 0.8871, 0.6881], ["O", 0.0427, 0.9837, 0.6283], ["N", 0.0507, 0.4499, 0.8318], ["Y", 0.9555, 0.1363, 0.7652], ["Y", 0.0846, 0.9766, 0.8407], ["O", 0.5851, 0.029, 0.8013], ["O", 0.9784, 0.5947, 0.7441], ["O", 0.681, 0.3378, 0.6296], ["O", 0.9132, 0.1988, 0.7213], ["O", 0.1643, 0.6913, 0.7978], ["Y", 0.1706, 0.3561, 0.8515], ["Y", 0.3914, 0.8297, 0.8141], ["O", 0.9662, 0.4222, 0.9614], ["O", 0.07, 0.4663, 0.6862], ["O", 0.7841, 0.4726, 0.8871], ["O", 0.4293, 0.1775, 0.6792], ["Ti", 0.479, 0.8278, 0.9449], ["N", 0.2997, 0.0499, 0.7431], ["Y", 0.8663, 0.1772, 0.9395], ["O", 0.3738, 0.2596, 0.91], ["Ti", 0.8874, 0.0608, 0.8745], ["O", 0.717, 0.0577, 0.668], ["O", 0.9615, 0.3272, 0.7752], ["O", 0.9751, 0.6807, 0.6866], ["Ti", 0.5115, 0.3366, 0.8322], ["O", 0.0439, 0.2847, 0.9158], ["Y", 0.8385, 0.3215, 0.8134], ["Y", 0.228, 0.028, 0.6597], ["O", 0.1899, 0.9847, 0.8873], ["O", 0.4209, 0.7804, 0.9095], ["Y", 0.5109, 0.5891, 0.8057], ["O", 0.5527, 0.515, 0.8468], ["N", 0.6945, 0.8435, 0.6298], ["O", 0.8493, 0.6792, 0.9573], ["O", 0.7255, 0.3275, 0.7675], ["Ti", 0.69, 0.6693, 0.641], ["Y", 0.8683, 0.5174, 0.656], ["Y", 0.7993, 0.826, 0.9322], ["O", 0.3392, 0.6692, 0.6286], ["Ti", 0.1429, 0.0569, 0.7283], ["O", 0.7378, 0.2571, 0.9232], ["Y", 0.8565, 0.3624, 0.7299], ["Y", 0.2578, 0.2005, 0.7909], ["N", 0.9797, 0.896, 0.7455], ["Y", 0.6163, 0.1844, 0.6632], ["O", 0.5417, 0.7705, 0.835], ["O", 0.2201, 0.3657, 0.9612], ["O", 0.8623, 0.5389, 0.8171], ["O", 0.2984, 0.4134, 0.675]]}, "definitions": "The barrier for holes is the channel's valence edge less the insulator's, and that for electrons is the insulator's conduction edge less the channel's. By our own rule, the glass's valence edge passes over one filled level for every 20 anions, which in oxides usually puts it 0.2 to 0.7 eV under the highest, and with nitrogen can put it further. Its conduction edge passes over up to as many empty levels that are spread over fewer than ten atoms.", "run_times": ["r²SCAN and HSE06 on the channel's crystal (4 atoms): 11 s on 16 vCPUs (Intel Xeon).", "melt, quench and vibrations of the glass with PET-MAD, 6 runs (98 atoms): 692 to 1,966 s each on 4 vCPUs (AMD EPYC, Intel Xeon).", "r²SCAN relaxation of the glass in the DFT code, 6 runs (98 atoms): 188 to 644 s each on 16 vCPUs (Intel Xeon).", "levels of the glass in the DFT code, once with HSE06 and twice with dielectric-dependent PBE0, 6 runs (98 atoms): 347 to 699 s each on 16 vCPUs (Intel Xeon).", "melt and quench of the insulator on the channel with PET-MAD, 10 runs (284 atoms): 998 to 2,232 s each on 16 vCPUs (AMD EPYC).", "r²SCAN relaxation of the stack in the DFT code, 10 runs (374 atoms): 447 to 1,255 s each on 16 vCPUs (Intel Xeon)."]}